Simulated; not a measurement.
{"formula": "SrPdPtSi2", "space_group": "I-4m2", "property": "optical response and colour of a metal", "method": {"name": "r²SCAN", "program": "dft", "known_error": "In our tests on 21 metals, its reflectance near 633 nm missed the measured one by 4 percentage points in the median, but by 19 to 28 in copper, TiN and AuAl₂, and in an earlier test by 38 in VN."}, "notes": ["The spectrum is that of independent particles, without local fields or spin–orbit coupling. The free electrons' damping isn't calculated, but taken as 0.1 eV. The transitions between bands are smeared by 0.1 eV, and their lifetimes, which would smooth peaks and dips, are left out.", "A reflectance is a flat surface's at normal incidence, and the colour is that of its mirror reflection in daylight. They and ε are means over polarisations. The film is free-standing and has that mean ε, and the sunlight is AM1.5G. The sphere is far smaller than the wavelength, and a value for a range is a mean over photon energy. The dip is the lowest clear local minimum from 390 to 750 nm, and its place is only rough.", "The lowest plasmon is taken as the first energy at which ε₁ rises through zero with an ε₂ under 2, or under 5 if that zero is sharp. The strongest peak of energy loss can lie far higher. Over 8 eV ε₁ often grazes zero, so the plasmon can be many eV wide, and another zero could have counted. Its energy hasn't been tested against measurement."], "values": {"unscreened_plasma_energy_of_free_electrons_eV": 5.35, "least_unscreened_plasma_energy_over_polarisations_eV": 5.22, "polarisation_of_plasmon_and_onset": "none, as they are those of the mean ε", "lowest_plasmon_eV": 14.6, "interband_onset_eV": null, "reflectance_percent": {"450 nm": 28, "550 nm": 54, "633 nm": 62, "650 nm": 61}, "permittivity_at_633_nm": {"ε1": -7.3, "ε2": 10}, "dip_in_reflectance": {"wavelength_nm": 440, "reflectance_percent": 28}, "interband_ε2": {"0.5 eV": 54, "0.75 eV": 48, "1 eV": 27, "1.25 eV": 17, "1.5 eV": 11, "2 eV": 8.8, "3 eV": 6.5, "5 eV": 6.0}, "plasmonic_quality_−ε1/ε2_at_633_nm": 0.74, "colour_CIELAB": {"L*": 79, "a*": 0, "b*": 26, "C*": 26}, "sunlight_absorbed_by_an_opaque_piece_percent": 36, "daylight_through_a_10_nm_film_percent": 50, "width_of_hyperbolic_range_eV": 0.0, "absorption_of_a_small_sphere_in_water_um2_per_um3": {"400 to 700 nm": 32, "700 to 1350 nm": 5.9}, "mean_interband_ε2_from_800_to_2500_nm": 30}, "structure": {"cell": {"a": 4.296, "c": 10.033}, "sites": [["Sr", "2a", 0, 0, 0], ["Pd", "2c", 0, 0.5, 0.25], ["Pt", "2d", 0, 0.5, 0.75], ["Si", "4e", 0, 0, 0.3713]], "relaxed_in": "r²SCAN", "starting_structure": "a calculated one from the Alexandria database"}, "ground_state": {"method": "r²SCAN", "program": "dft", "energy_above_hull_meV_per_atom": 29, "magnetic_order": "none"}, "notes_on_the_results": {"notes": ["The free electrons' plasma energy is 5.35 eV (5.4 across c and 5.2 along c). The mean ε₁ first rises through zero at 2.66 eV, but with an ε₂ of 4.8 that is too damped to count as a plasmon. With such a loss a zero counts only if its width is under a fifth of its energy, and this one's width is 0.64 eV. The lowest zero that is sharp, or has little loss, is the plasmon at 14.60 eV. By axis, the lowest plasmons are: none under 8 eV (a zero at 2.62 eV is too damped) across c and 2.76 eV along c.", "Up to 8 eV, the mean ε₂ of the transitions between bands has a local peak of 7.2 at 3.7 eV. It is already over 1 at 0.3 eV, the lowest energy that is looked at, so no onset is given. A clear window, in which it stays under 1 just above the plasmon, is looked for only where the plasmon lies under 5 eV.", "At 633 nm, by axis, ε is −6.4 + 11i across c and −9.3 + 7.5i along c. Depending on the polarisation, it reflects 59% across c and 70% along c, a contrast of 11 points.", "Between 0.5 and 5 eV, a small sphere of it in water absorbs with its most prominent peak at 2.55 eV, where its cross-section for each volume is 53 μm² per μm³ and ε is −2.6 + 3.0i for the polarisation that absorbs most. The sphere's plasmon needs ε₁ near −3.5 and a small ε₂.", "From 4.46 eV to 4.98 eV, ε₁ is negative for one polarisation and positive for another, and that is the widest of several such stretches. But to count as hyperbolic it has to be larger in size than ε₂ in both, and no such range is 0.05 eV wide. Within that stretch it comes nearest at 4.68 eV, where ε is −0.36 + 6.5i across c and 2.6 + 5.5i along c."]}, "run_times": {"this_property": ["r²SCAN single point with independent-particle optics (5 atoms, 600 k-points, 72 bands, k·p interpolation between the k-points): 27 s on 4 vCPUs (AMD EPYC)."]}}